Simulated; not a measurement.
{"formula": "Cs3GaS3", "space_group": "C2/m", "property": "spin–orbit splittings at the band edges", "method": {"name": "r²SCAN with spin–orbit coupling", "program": "dft", "known_error": "In our tests on 11 semiconductors with no atom heavier than tellurium, r²SCAN's split-off energies were typically 5% under the measured ones (in Carrier and Wei, arXiv:cond-mat/0403409), while its gaps are usually too narrow, and its spin splittings have had only one test against measurement (Sakano et al., arXiv:1205.3005)."}, "notes": ["The bands, and so the gap, were made self-consistent with spin–orbit coupling, with no atom moved.", "The crystal has an inversion, which with time reversal keeps every level twofold, so no band's spins are split.", "The remaining notes are on the crystal's structure and ground state.", "The gap in r²SCAN+rVV10 is typically 20 to 30% too narrow, by our tests."], "structure": {"cell": {"a": 9.095, "b": 13.268, "c": 8.226, "beta": 105.31}, "sites": [["Cs", "4g", 0, 0.175, 0], ["Cs", "4h", 0, 0.2643, 0.5], ["Cs", "4i", 0.3847, 0, 0.1536], ["Ga", "4i", 0.159, 0, 0.6518], ["S", "4i", 0.1027, 0, 0.3556], ["S", "8j", 0.218, 0.3611, 0.2245]], "relaxed_in": "r²SCAN+rVV10", "starting_structure": "a calculated one, made by putting other elements into a structure from the Materials Project or the Crystallography Open Database and relaxing it with the learned potential PET-OMat"}, "values": {"r²SCAN_gap_without_the_coupling_eV": 3.24, "r²SCAN_gap_with_the_coupling_eV": 3.24, "valence_top_at": "Γ", "conduction_bottom_at": "Γ", "valence_spin_splitting_meV": 0, "valence_spin_splitting_coefficient_α_eV_Å": 0, "conduction_spin_splitting_meV": 0, "conduction_spin_splitting_coefficient_α_eV_Å": 0}, "ground_state": {"method": "r²SCAN+rVV10", "program": "dft", "energy_above_hull_meV_per_atom": 0, "magnetic_order": "none"}, "notes_on_the_results": {"notes": ["Without the coupling, neither edge is a threefold level that lies clear of the other bands, so no split-off energy is given."]}, "run_times": {"this_property": ["r²SCAN single point (14 atoms, 3×3×3 k-mesh): 19 s on 4 vCPUs (Intel Xeon).", "r²SCAN single point (14 atoms, 84 k-points): 9 s on 16 vCPUs (Intel Xeon).", "r²SCAN single point with band energies (14 atoms, 3×3×3 k-mesh, bands at 75 k-points): 13 s on 16 vCPUs (AMD EPYC).", "r²SCAN single point with band energies (14 atoms, 3×3×3 k-mesh, bands at 5 k-points): 17 s on 4 vCPUs (Intel Xeon).", "r²SCAN+SOC single point with band energies (14 atoms, 3×3×3 k-mesh, with a search for the band edges over many further k-points): 29 s on 16 vCPUs (Intel Xeon).", "Together these used 16 vCPU-minutes."]}}